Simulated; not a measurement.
{"property": "migration barrier of a dopant or an impurity", "host": "ZnO", "host_structure": "wurtzite", "guest": "Al", "defect": "interstitial Al", "charge": 3, "unpaired_electrons": 0, "choice_of_charge": "A rough first look in r²SCAN tried the charges +3 and +1, and set aside +1, for which it had no lowest form that held its carriers. This one was taken as the only one left. It needn't be the stable one at a given Fermi level.", "definition": "The highest point of the lowest path that was found on which the guest can travel without end in at least one direction, counted from the defect's lowest form (a form is a relaxed local minimum), at a fixed charge and spin. As for diffusion in equilibrium, the path needn't pass through that form, though a guest that starts there has to get out of it first. The guest may take a host atom's site while that atom stays beside it (within 3.3 Å for the lowest form, unless the path has a lower one, and about 4.7 Å on the way, or 0.3 Å more in the larger cell). It leaves out the energy to form the defect, and any trapping at others.", "method": "Plane-wave PAW DFT in our DFT code, on the host's r²SCAN lattice, with the supercell fixed and all atoms free. Forms were relaxed from many starts and joined by climbing-image elastic bands, in r²SCAN at 420 eV, in 96 sites with one mean-value k-point. The search then went on from its low forms and hops in 300 sites with one mean-value k-point. In all it took 148 relaxations and 131 bands in r²SCAN. r²SCAN's barrier is from single points on the deciding structures, at 520 eV with 2×2×2 k-points. HSE06's adds to each of those the change from r²SCAN to HSE06 in the 96-site cell, where both relaxed the forms and the bands. HSE06 had no search of its own. The barrier has no spin polarisation. Single points at 420 eV, with the searches' k-points, then tested the lowest form and the highest saddle against r²SCAN's triplet and, if that lay under 2.5 eV above, against a start with opposite spins. Warnings about magnetism can come from those. A charged cell has a uniform background, and no correction, which would nearly cancel in a barrier. There is no zero-point, thermal, spin–orbit or added dispersion term.", "known_errors": "Against measured barriers of interstitials, r²SCAN missed 13 in covalent semiconductors, mostly silicon, by 0.11 eV on average (at worst 0.75 too low); 5 of H, Li and He in TiO₂, SnO₂ and In₂O₃ by 0.42 eV on average (at worst 1.15 too low); and 10 loosely measured ones, most in nitrides, by 0.43 eV on average (at worst 1.15 too low). HSE06 did about as well. None was of a halogen or in HfO₂, ZrO₂ or Al₂O₃, and a measured barrier can include trapping or be along a harder direction. The search can miss a lower form or path. A second one, with other random starts and twice the effort, moved 3 of 97 barriers by over 0.1 eV. VASP, on the same structures, came within 0.02 eV of 18 r²SCAN barriers of closed-shell defects in hosts with a gap, on average, and 0.11 at worst.", "doubts": ["Some of these results are doubtful; see the notes after them."], "migration_barrier_eV": {"r2SCAN": 1.61, "HSE06": 1.65}, "r2SCAN_barrier_is_for_travel": "within the (0 0 1) plane", "directions": {"about": "These are r²SCAN's as relaxed, and those by extent count from form A. Directions and planes are in the conventional cell, and stand for their equivalents, which together may span more dimensions than one path does. All but the lowest had a lighter search, and so are upper bounds.", "r2SCAN_barriers_by_extent_of_travel_eV": {"within the (0 0 1) plane": 1.61, "in all three dimensions": 1.67}, "if_it_never_rests_on_a_host_site": {"r2SCAN_barrier_eV": 1.2, "from_a_form_whose_r2SCAN_energy_is_eV": 0.47, "which_is": "Al between the sites, with a displaced Zn atom 2.6 Å from it. Nearest to the guest are 4 O at 1.75 to 1.81 Å."}}, "path": {"about": "Structures and energies here are r²SCAN's as relaxed, before the final single points, and energies count from form A. A letter stands for all of a form's copies by symmetry, and a hop may be taken either way. Up to five of the lowest forms are listed, with those on the path. Other atoms than those named may lie well off their sites.", "forms": {"A": {"r2SCAN_energy_eV": 0.0, "is": "Al on a site of Zn, with a displaced Zn atom 2.7 Å from it. Nearest to the guest are 4 O at 1.77 to 1.82 Å."}, "B": {"r2SCAN_energy_eV": 0.08, "is": "Al on a site of Zn, with a displaced Zn atom 2.9 Å from it. Nearest to the guest are 4 O at 1.78 to 1.81 Å."}, "C": {"r2SCAN_energy_eV": 0.32, "is": "Al on a site of Zn, with a displaced Zn atom 2.7 Å from it. Nearest to the guest are 4 O at 1.75 to 1.81 Å."}, "D": {"r2SCAN_energy_eV": 0.47, "is": "Al between the sites, with a displaced Zn atom 2.6 Å from it. Nearest to the guest are 4 O at 1.75 to 1.81 Å."}, "E": {"r2SCAN_energy_eV": 0.51, "is": "Al on a site of Zn, with a displaced Zn atom 2.8 Å from it. Nearest to the guest are 4 O at 1.76 to 1.81 Å."}, "F": {"r2SCAN_energy_eV": 1.01, "is": "Al between the sites. Nearest to the guest are 4 O at 1.77 to 1.81 Å."}, "G": {"r2SCAN_energy_eV": 1.04, "is": "Al between the sites. Nearest to the guest are 5 O at 1.78 to 1.95 Å."}}, "hops": [{"hop": 1, "between": ["G", "A"], "largest_moves": "Zn by 2.0 Å and Al by 1.7 Å", "r2SCAN_energies_along_it_eV": [1.04, 1.14, 1.32, 1.61, 1.21, 0.2, 0.0], "is_the_highest": true}, {"hop": 2, "between": ["G", "F"], "largest_moves": "Zn by 0.7 Å and Al by 0.6 Å", "r2SCAN_energies_along_it_eV": [1.04, 1.1, 1.09, 1.04, 1.01]}, {"hop": 3, "between": ["A", "A"], "largest_moves": "Zn by 0.9 Å, Zn by 0.9 Å and Zn by 0.9 Å", "r2SCAN_energies_along_it_eV": [0.0, 0.07, 0.11, 0.07, 0.0]}], "a_sequence_of_hops_that_repeats": [1, 2, 2, 1, 3], "at_the_highest_saddle": "Nearest to the guest are 3 O at 1.73 to 1.77 Å."}, "r2SCAN_as_relaxed_by_sites_in_the_supercell_eV": {"96": 1.6, "300": 1.61, "96, for the larger cell's form and saddle": 1.6}, "structures": {"about": "The cells are the host's r²SCAN ones. The atoms are those within 4.5 Å of the guest, in Å from it, as r²SCAN relaxed them. The saddle needn't lie beside the lowest form.", "space_group": "P6_3mc (186)", "conventional_cell_ang": [[3.235, 0.0, 0.0], [-1.618, 2.802, 0.0], [0.0, 0.0, 5.211]], "supercell_ang": [[0.0, 0.0, -15.634], [8.088, -14.008, 0.0], [-8.088, -14.008, 0.0]], "lowest_form": ["Al 0.00 0.00 0.00", "O 0.04 0.00 1.77", "O -1.43 0.80 -0.68", "O 0.10 -1.72 -0.51", "O 1.49 0.72 -0.75", "Zn 1.36 -1.32 -1.94", "Zn -1.62 0.92 2.52", "Zn 0.02 -1.91 2.53", "Zn 1.68 0.91 2.53", "Zn -1.58 2.78 -0.13", "Zn -3.21 -0.07 -0.13", "Zn -1.53 0.84 -2.72", "Zn 1.65 2.78 -0.14", "Zn -1.58 -2.85 -0.15", "O 0.15 -0.14 -3.31", "Zn 3.32 -0.03 -0.09", "Zn 1.70 -2.99 0.08", "Zn 1.72 1.05 -2.84", "O -1.57 2.75 1.83", "O -3.18 -0.05 1.83", "O 1.65 2.73 1.81", "O -1.56 -2.83 1.83", "O 3.11 -1.87 -0.89", "O 3.26 -0.05 1.85", "O 0.04 3.66 -0.79", "O -3.17 -1.91 -0.79", "O 1.66 -2.84 1.97", "Zn -0.17 -2.05 -3.74", "Zn 0.04 3.70 2.46", "Zn -3.20 -1.92 2.47"], "highest_saddle": ["Al 0.00 0.00 0.00", "O 0.63 0.55 1.51", "O 0.59 -1.20 -1.11", "O -0.87 1.30 -0.82", "O -0.87 -1.87 1.22", "Zn -1.10 -2.37 -0.70", "Zn 0.77 -1.37 2.26", "Zn 0.50 1.98 -1.99", "Zn -2.78 0.57 -0.56", "Zn -1.04 1.59 2.20", "O -2.58 0.64 1.41", "O 2.30 1.61 -1.33", "O -2.62 -1.26 -1.23", "Zn 2.29 -2.21 -0.56", "Zn 0.66 -1.18 -3.15", "Zn 2.30 1.55 2.06", "O 2.29 -2.18 1.41", "Zn -2.60 -1.23 2.05", "Zn -1.09 3.46 -0.38", "O 0.67 0.76 -3.68", "O -0.98 3.41 1.52", "Zn 3.86 0.60 -0.61", "O 3.86 0.62 1.36", "Zn 2.39 3.43 -0.51", "O 3.87 -1.26 -1.22", "O 0.60 4.05 -1.28", "O 2.27 3.41 1.42", "Zn -2.63 -1.29 -3.21", "O 0.67 -1.25 4.15", "Zn -1.14 1.52 -3.99", "O -0.94 -2.14 -3.76", "O -0.97 -4.15 -1.27"]}, "notes_on_the_results": {"doubts": ["In r²SCAN a form with the displaced host atom further from the guest, or the host further rearranged, lies up to 0.3 eV below the lowest compact form. It isn't the zero here, so the barrier may be too low by that much, or the defect may break up before it travels."]}, "warnings_in_any_run_including_those_set_aside": {"cutoff_below_recommended": "The cutoff of 420 eV is below the recommended 500 eV.", "neb_end_point": "The last end point is at least 0.301 eV higher than another geometry on the same side of the energy maximum, so the barrier from this end point is underestimated.", "lost_moment": "An atom or the cell lost its initial magnetic moment."}, "run_times": ["a first look at one charge, with several r²SCAN relaxations side by side, in our DFT code (97 atoms): 174 s on 16 vCPUs (AMD EPYC).", "a stretch of the search, which is many r²SCAN relaxations and elastic bands, in our DFT code, 9 runs (97 to 301 atoms): 1,437 to 7,864 s each on 16 vCPUs (AMD EPYC).", "r²SCAN single point, in our DFT code, 2 runs (97 atoms): 22 to 23 s each on 16 vCPUs (AMD EPYC).", "r²SCAN single point, at the higher cutoff and on the finer mesh, in our DFT code, 6 runs (301 atoms): 460 to 653 s each on 16 vCPUs (AMD EPYC).", "relaxations in r²SCAN and then in HSE06, in our DFT code, 2 runs (97 atoms): 99 to 114 s each on 16 vCPUs (AMD EPYC).", "elastic bands in r²SCAN and then in HSE06, with their ends' relaxations, in our DFT code, 4 runs (97 atoms): 429 to 614 s each on 16 vCPUs (AMD EPYC).", "HSE06 single point, in our DFT code (97 atoms): 92 s on 16 vCPUs (AMD EPYC).", "r²SCAN single points that test a closed shell against spin-polarised states, in our DFT code (301 atoms): 881 s on 16 vCPUs (AMD EPYC).", "r²SCAN and HSE06 single points that test a closed shell against spin-polarised states, in our DFT code, 2 runs (97 atoms): 473 to 481 s each on 16 vCPUs (AMD EPYC)."]}